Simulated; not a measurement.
{"guest": "Ni", "face": "IrAl(110)", "about": "Ni in place of Al, from the face inwards. That bears on whether it gathers at the face of a growing film of IrAl, or is buried in it. The face was cut from the crystal with a = 3.01 Å, with Al and Ir outermost.", "method": "Plane-wave PAW DFT in VASP 6.6.1, with its usual datasets at 450 eV. rev-vdW-DF2 made the structures, from the proposals of the learned potential PET-MAD. RPBE, BEEF-vdW and r²SCAN+rVV10 are single points on those, with all lengths scaled to each one's own lattice. The face is an ideal one, in a small cell with no other defect, and energies are electronic unless they say otherwise. The slab is Al24Ir24, 10.8 Å thick with its lowest 16 atoms held, in a cell of 0.51 nm² by 24.1 Å. Its k-mesh is 3×3 for structures and 5×5 for energies, which are extrapolated from a Gaussian smearing of 0.2 eV, and have a dipole correction. The slab's runs have no spin, and each state was tested for a magnet from one start in rev-vdW-DF2. Against rev-vdW-DF2's, lengths are +0.8% in RPBE, +0.5% in BEEF-vdW, -0.5% in r²SCAN+rVV10. The guest is counted from ferromagnetic solid Ni, and the atom that it replaces from solid Al, which needn't be in equilibrium with this compound.", "search": "One Al atom was replaced in each of 3 of its planes. At each site, PET-MAD relaxed 32 starts up to 1.5 Å off the site, and DFT the lowest one or two that stayed within 2.4 Å of it and left the other atoms on theirs. Any structure in which whole planes of the film had slid was set aside, even if lower, since these values are for the unfaulted film. The guest may be lower between the atoms, on top of the face, or where a neighbour has filled the site, none of which is sought here, and nor is any barrier.", "known_errors": ["Our check against measurements, mostly quoted ones, had only lone atoms in pure metals, with no halogen and only two on a lattice site. It added the interstitials' zero-point energies. For the deepest H's energy against the enthalpy of solution in the bulk, in 14 cases (H), rev-vdW-DF2 was off by a mean 0.11 eV (24% of their mean size), and by 21% in the changes between them, which met our mark. The first figure is 42% in RPBE, 52% in BEEF-vdW and 23% in r²SCAN+rVV10. For the face's state against the deepest, beside the enthalpy of segregation, in 15 cases (C, S, Si and H), rev-vdW-DF2 was off by a mean 0.29 eV (23% of their mean size), and by 56% in the changes between them, which missed our mark. The first figure is 25% in RPBE, 25% in BEEF-vdW and 30% in r²SCAN+rVV10. Those on a lattice site were off by 0.70 eV (50%) and 0.75 eV (79%), against measurements that we had marked beforehand as weak.", "In random samples, the differences between a case's states and tops moved by a mean 0.01 eV (1% of their mean size) and at most 0.10 eV, in 174 cases, with two more k-points each way in rev-vdW-DF2. Lone atoms' formation energies then moved by a mean 0.01 eV (1% of their mean size) and at most 0.14 eV, in 171 cases. The Bader charges' grid wasn't tested.", "Our DFT code, a second code with its own datasets, differed on the energies between states and tops by a mean 0.02 eV (1% of their mean size) and at most 0.14 eV, in 122 cases, and in r²SCAN+rVV10 by a mean 0.02 eV (1% of their mean size) and at most 0.15 eV, in 122 cases. It didn't repeat the formation energies.", "On lattice sites, a larger slab moved those differences in rev-vdW-DF2 by a mean 0.11 eV (13% of their mean size) and at most 0.53 eV, in 18 cases, and the formation energies by a mean 0.09 eV (5% of their mean size) and at most 0.59 eV, in 20 cases.", "Between the atoms, a larger slab moved those differences in rev-vdW-DF2 by a mean 0.08 eV (4% of their mean size) and at most 0.37 eV, in 9 cases, and the formation energies by a mean 0.05 eV (4% of their mean size) and at most 0.20 eV, in 9 cases.", "With three times the starts, on the same potential, 1 of 119 states and 1 of 15 tops were new or over 0.05 eV lower."], "sites": [{"site_under_the_outermost_atoms_Å": 0.0, "the_guest_lies": "in the site", "formation_energy_eV": {"rev-vdW-DF2": 2.47, "RPBE": 2.28, "BEEF-vdW": 2.29, "r²SCAN+rVV10": 2.68, "range": "0.40 eV, 16% of their mean size", "signs": "agree"}, "energy_over_that_at_4.4_Å_eV": {"rev-vdW-DF2": 0.15, "RPBE": 0.01, "BEEF-vdW": 0.03, "r²SCAN+rVV10": 0.13, "range": "0.14 eV, of values near zero", "signs": "too near zero to tell"}, "in_rev-vdW-DF2": {"move_off_the_site_Å": 0.11, "height_over_the_clean_face's_outermost_atoms_Å": -0.11, "nearest_neighbours_Å": {"Ir": [2.61, 2.61, 2.61, 2.61, 2.67, 2.67], "Al": [2.96, 2.96, 3.03, 3.03]}, "bader_charge_e": 0.15, "largest_move_of_a_film_atom_Å": 0.06, "it_and_its_neighbours_Å": "Ni 0.00 0.00 -0.11; Ir -0.03 -2.60 -0.28; Ir -2.44 -0.90 -0.28; Ir 0.03 2.61 -0.28; Ir 2.45 0.90 -0.28; Ir -1.22 0.87 -2.33; Ir 1.22 -0.86 -2.33; Al 2.41 -1.71 -0.03; Al -2.41 1.71 -0.03; Al 1.22 1.73 -2.27; Al -1.22 -1.73 -2.27"}}, {"site_under_the_outermost_atoms_Å": 2.2, "the_guest_lies": "in the site", "formation_energy_eV": {"rev-vdW-DF2": 2.26, "RPBE": 2.23, "BEEF-vdW": 2.24, "r²SCAN+rVV10": 2.48, "range": "0.25 eV, 11% of their mean size", "signs": "agree"}, "energy_over_that_at_4.4_Å_eV": {"rev-vdW-DF2": -0.05, "RPBE": -0.04, "BEEF-vdW": -0.02, "r²SCAN+rVV10": -0.07, "range": "0.05 eV, of values near zero", "signs": "too near zero to tell"}, "in_rev-vdW-DF2": {"move_off_the_site_Å": 0.04, "height_over_the_clean_face's_outermost_atoms_Å": -2.28, "nearest_neighbours_Å": {"Ir": [2.5, 2.5, 2.59, 2.59, 2.59, 2.59, 2.63, 2.63], "Al": [2.97, 2.97, 3.02, 3.02]}, "bader_charge_e": 0.21, "largest_move_of_a_film_atom_Å": 0.07, "it_and_its_neighbours_Å": "Ni 0.00 0.00 -2.28; Ir -1.24 0.88 -0.29; Ir 1.24 -0.87 -0.29; Ir 0.01 -2.59 -2.34; Ir -2.45 -0.85 -2.34; Ir 2.45 0.85 -2.34; Ir -0.01 2.59 -2.34; Ir 1.24 -0.87 -4.43; Ir -1.24 0.87 -4.43; Al 1.21 1.72 -4.38; Al -1.21 -1.72 -4.38; Al 2.46 -1.74 -2.27; Al -2.46 1.74 -2.27"}}, {"site_under_the_outermost_atoms_Å": 4.4, "the_guest_lies": "in the site", "formation_energy_eV": {"rev-vdW-DF2": 2.32, "RPBE": 2.27, "BEEF-vdW": 2.26, "r²SCAN+rVV10": 2.55, "range": "0.29 eV, 12% of their mean size", "signs": "agree"}, "in_rev-vdW-DF2": {"move_off_the_site_Å": 0.03, "height_over_the_clean_face's_outermost_atoms_Å": -4.43, "nearest_neighbours_Å": {"Ir": [2.56, 2.56, 2.6, 2.6, 2.61, 2.61, 2.61, 2.61], "Al": [2.97, 2.97, 3.0, 3.0, 3.0, 3.01]}, "bader_charge_e": 0.19, "largest_move_of_a_film_atom_Å": 0.06, "it_and_its_neighbours_Å": "Ni 0.00 0.00 -4.43; Ir -1.23 0.87 -2.36; Ir 1.23 -0.87 -2.36; Ir 1.24 -0.87 -6.54; Ir -1.24 0.87 -6.55; Ir 0.00 2.61 -4.43; Ir 2.46 0.87 -4.43; Ir -2.46 -0.87 -4.43; Ir 0.00 -2.61 -4.43; Al -1.21 -1.72 -6.52; Al 1.21 1.72 -6.52; Al -2.45 1.73 -4.41; Al 2.45 -1.73 -4.41; Al -1.21 -1.72 -2.28; Al 1.22 1.72 -2.28"}}], "run_times": ["rev-vdW-DF2 single points on a crystal at several volumes in VASP, 3 runs (1 to 2 atoms): 356 to 395 s each on 16 vCPUs (AMD EPYC).", "RPBE single points on a crystal at several volumes in VASP, 3 runs (1 to 2 atoms): 19 to 41 s each on 16 vCPUs (AMD EPYC).", "BEEF-vdW single points on a crystal at several volumes in VASP, 3 runs (1 to 2 atoms): 347 to 438 s each on 16 vCPUs (AMD EPYC).", "r²SCAN+rVV10 single points on a crystal at several volumes in VASP, 3 runs (1 to 2 atoms): 100 to 107 s each on 16 vCPUs (AMD EPYC).", "a search with the learned potential PET-MAD, 4 runs (48 atoms): 29 to 47 s each on 16 vCPUs (AMD EPYC, Intel Xeon).", "rev-vdW-DF2 relaxation of a slab in VASP, with the learned potential PET-MAD choosing the steps, 5 runs (48 atoms): 231 to 588 s each on 16 vCPUs (AMD EPYC, Intel Xeon).", "rev-vdW-DF2 single point on a slab in VASP, with Bader's charges by critic2, 4 runs (48 atoms): 340 to 604 s each on 16 vCPUs (AMD EPYC, Intel Xeon).", "RPBE, BEEF-vdW and r²SCAN+rVV10 single points on a slab in VASP, 4 runs (48 atoms): 1,124 to 1,588 s each on 16 vCPUs (AMD EPYC).", "rev-vdW-DF2 test for spin in VASP, 4 runs (48 atoms): 583 to 1,549 s each on 16 vCPUs (AMD EPYC, Intel Xeon)."]}